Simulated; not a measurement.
{"material": "amorphous SiO₂/largely crystalline HfO₂ with an oxide layer of Ga, at 10.9×10¹⁴ cations/cm²", "family": "thinner and thicker dipole layers between amorphous silica and largely crystalline hafnia", "design": {"dopant": "Ga", "codopant": null, "share": 50, "cations": 12}, "added_cations_1e14_per_cm2": {"Ga": 10.88}, "method": "Learned potentials made this structure. NEP89 quenched the two films, and PET-MAD relaxed them, and then, with every mass set to 25 u, melted the middle of the stack at 5000 K, held it at 3200 K for 4.5 ps, cooled it to 1400 K in 9 ps and then to 100 K, and relaxed it. r²SCAN at 500 eV (PAW, Γ point, dipole correction) then relaxed it for up to 12 steps, towards 0.12 eV/Å. Atoms tagged 0 stayed where the potentials put them, and those tagged 2 moved as one body. The undoped stacks' and crystalline oxides' values were calculated beforehand in the DFT code, with the same PAW files. A threshold shift is the vacuum step of a blank, which is the same stack with a layer of HfO₂, less this stack's. The blank's layer has as many cations as this one. What HSE06 adds to the blank is taken from a blank with eight. No cell was tested for whether bonds still join the silica to the hafnia.", "check_against_measurements": "At this dose the method failed its check. With La, Al and Y, mean shifts from the blank were 0.37 V off, where predicting no shift gives 0.29, though the three came out in the measured order. From the stack with no layer, which wasn't the check's zero, they were 0.20 V off. The measured values were interpolated or scaled from other doses, and the other elements and quantities are unchecked at this one. No measured shift was compared for Ga.", "limits": "There is no silicon channel, gate metal or fixed charge, and the layer was put at the interface by hand. The potentials have no explicit long-range electrostatics. PET-MAD's energies favour large dipoles more than r²SCAN's do, so it probably exaggerates differences between layers. The slab's free faces can set its gap. The melt's height is fixed by an assumed volume for each oxide, which the added thickness mostly repeats.", "note": "This is one small glass. Its step scatters from glass to glass by 0.6 to 1.2 V, depending on the layer, so only the mean of many is a prediction. A state's shares are as the DFT code divides it among the atoms, and another division would give other shares.", "zero_of_the_shifts": "The blank only adds HfO₂ to HfO₂, which should shift nothing, yet its vacuum step lies 0.41 ± 0.05 V from that of the stack with no layer, for an unknown cause. So the zero of these shifts is unsure by about that much, and those from the blank were mostly more negative than the measured ones.", "threshold_shift_of_all_cells_V": {"mean": 0.132, "standard_error": 0.076, "cells": 128, "mean_from_the_stack_with_no_layer": 0.542}, "r2SCAN": {"vacuum_step_hafnia_less_silica_eV": -0.258, "slab_gap_eV": 3.056, "highest_filled_state_shares": {"O": 0.95, "Si": 0.0, "Hf": 0.05, "Ga": 0.0}, "lowest_empty_state_shares": {"O": 0.59, "Si": 0.06, "Hf": 0.01, "Ga": 0.35}, "threshold_shift_V": -1.099, "largest_force_left_eV_per_angstrom": 0.065, "dopants": {"Ga": {"effective_coordination_number": 3.8, "oxygen_bond_angstrom": 1.842, "share_of_its_oxygens_on_Si": 0.61, "share_of_its_oxygens_on_Hf": 0.29}}, "Si_O_Si_bridges": 39, "oxygens_on_one_Si": 18, "O_O_bonds": 0}, "structure_from_the_learned_potentials": {"cell_angstrom": [10.5, 10.5, 30.0], "elements": "O Si O Si O O O Si Si Si Si O O O O O O O Si O O O O O O O O Si Si O O O Si Si Si Si O O O O O Si O Si Si O O Si O O O Si Si Si O O Si O O O O O O O O O O Si Si O O Si O O O O Hf O Hf O Hf O O O O O O O Hf O O O O Hf O Hf Hf Hf Hf Hf O O O O O O O O Hf Hf O O O O O O O O Hf Hf O O Hf O Hf O O Hf O Hf O Hf O O Hf O Hf O Hf Hf O Hf O O O O Ga O Ga Ga O Ga Ga O O Ga O O O O O O Ga O O Ga O O O Ga Ga Ga O Ga", "tags": "111000110111011110001100110111010010110011110001111000000001000001000001122112111111121221121221221122221211112111222112122222222112112122121122111111111111111111111111111111", "positions_angstrom": [[9.904, 3.412, 10.955], [3.722, 1.97, 12.321], [7.303, 2.672, 10.329], [8.991, 2.382, 6.59], [5.299, 9.043, 7.489], [9.316, 6.219, 5.504], [1.996, 4.66, 14.716], [8.51, 0.418, 11.853], [4.609, 7.704, 8.072], [4.713, 6.852, 13.185], [8.373, 3.218, 11.465], [1.588, 0.033, 10.436], [9.418, 9.768, 7.852], [9.914, 10.211, 12.174], [6.924, 5.596, 9.85], [5.517, 6.177, 11.894], [4.279, 5.105, 9.871], [3.86, 3.095, 8.378], [1.38, 1.75, 6.949], [6.755, 5.609, 5.497], [5.092, 5.558, 14.214], [4.915, 7.571, 9.675], [10.026, 8.776, 5.503], [5.055, 3.831, 6.238], [9.718, 3.98, 14.913], [8.632, 0.613, 10.225], [8.08, 2.36, 7.944], [5.458, 6.134, 10.262], [0.371, 4.729, 10.661], [1.263, 2.871, 16.66], [10.437, 7.407, 7.702], [7.702, 4.419, 12.266], [5.292, 5.45, 6.17], [2.692, 6.386, 6.521], [2.655, 0.927, 9.651], [8.342, 5.941, 9.13], [5.37, 8.248, 13.583], [9.754, 5.617, 9.832], [0.071, 2.704, 6.863], [8.96, 0.892, 5.886], [1.752, 4.32, 9.841], [0.609, 9.561, 11.266], [3.631, 6.121, 16.79], [7.204, 0.594, 16.206], [9.948, 10.167, 6.354], [8.339, 5.241, 7.689], [8.464, 3.611, 5.671], [7.642, 1.472, 9.242], [7.18, 10.2, 12.339], [1.62, 9.129, 12.484], [4.81, 3.061, 12.676], [4.161, 2.634, 6.856], [5.199, 0.071, 8.004], [8.218, 5.172, 6.07], [0.951, 0.298, 6.351], [2.693, 2.35, 6.184], [10.4, 7.28, 6.071], [2.547, 5.174, 7.614], [3.906, 0.121, 8.983], [10.41, 8.615, 10.124], [8.208, 7.57, 8.971], [5.4, 6.366, 7.537], [3.919, 6.022, 5.487], [6.625, 0.3, 8.712], [1.715, 1.569, 8.513], [3.304, 1.932, 10.766], [4.995, 1.237, 6.878], [9.597, 8.398, 8.702], [3.162, 4.442, 8.942], [3.12, 7.67, 7.415], [1.366, 6.71, 5.67], [0.397, 7.584, 16.122], [0.886, 7.32, 14.623], [1.764, 9.612, 24.509], [1.765, 6.114, 24.513], [10.44, 4.273, 18.781], [3.851, 4.305, 20.309], [1.762, 2.612, 24.509], [6.598, 9.704, 19.25], [8.014, 6.094, 20.564], [3.896, 0.769, 20.354], [2.742, 2.417, 20.247], [5.269, 2.608, 20.824], [5.166, 7.95, 18.828], [2.326, 0.459, 15.208], [4.169, 4.364, 22.499], [5.305, 6.129, 20.771], [9.418, 4.37, 22.498], [2.914, 7.863, 24.085], [5.296, 9.565, 20.857], [2.719, 9.622, 20.577], [9.422, 7.862, 22.5], [2.455, 7.792, 18.877], [2.911, 0.863, 24.082], [6.689, 0.865, 22.696], [1.292, 6.084, 19.119], [0.328, 9.612, 22.98], [5.579, 6.114, 22.984], [3.842, 7.824, 20.398], [9.129, 7.844, 20.43], [9.415, 0.869, 22.497], [1.444, 4.364, 22.695], [9.455, 9.616, 24.448], [9.453, 2.617, 24.449], [0.117, 0.837, 18.896], [9.456, 6.114, 24.455], [7.797, 0.88, 18.921], [10.431, 7.831, 18.943], [1.209, 9.485, 19.121], [9.145, 4.336, 20.348], [6.693, 4.366, 22.693], [0.064, 6.052, 20.803], [0.069, 2.637, 20.771], [8.561, 1.06, 15.476], [4.165, 0.864, 22.499], [7.016, 6.114, 24.512], [4.206, 9.615, 24.457], [5.285, 0.811, 18.95], [6.568, 2.589, 19.171], [8.16, 0.865, 24.081], [0.038, 9.603, 20.844], [4.206, 6.112, 24.453], [8.165, 7.863, 24.083], [1.448, 7.864, 22.693], [2.911, 4.362, 24.083], [7.012, 2.616, 24.51], [6.696, 7.863, 22.695], [5.575, 2.615, 22.983], [7.014, 9.613, 24.51], [9.219, 0.892, 20.389], [2.586, 0.357, 18.253], [5.576, 9.613, 22.984], [7.709, 4.326, 18.79], [8.029, 9.614, 20.675], [0.326, 2.614, 22.98], [7.736, 7.894, 18.839], [8.163, 4.365, 24.083], [1.44, 0.863, 22.693], [1.203, 2.656, 18.891], [0.328, 6.115, 22.983], [3.948, 3.118, 15.594], [6.541, 5.993, 19.11], [4.171, 7.87, 22.502], [4.202, 2.614, 24.452], [8.54, 1.953, 12.588], [5.241, 4.322, 18.858], [4.736, 7.522, 17.003], [4.239, 9.04, 16.198], [6.094, 4.325, 13.111], [5.568, 2.387, 15.451], [6.014, 0.567, 14.965], [8.571, 2.678, 14.604], [1.551, 6.115, 13.467], [3.157, 6.813, 12.994], [2.427, 4.383, 18.809], [2.256, 2.368, 15.162], [1.153, 8.876, 16.838], [4.172, 0.389, 12.79], [7.117, 9.684, 16.991], [8.011, 2.63, 20.652], [0.654, 6.123, 16.95], [2.325, 1.989, 13.236], [0.521, 4.492, 16.04], [6.454, 6.69, 16.948], [6.542, 1.935, 16.958], [3.711, 5.005, 15.447], [0.726, 5.482, 12.014], [6.819, 3.352, 14.56], [2.776, 6.062, 20.635], [5.748, 10.001, 13.418], [2.387, 10.416, 13.458], [7.822, 7.908, 16.952], [9.311, 7.865, 16.05], [2.752, 9.88, 16.678]]}, "structure_after_r2SCAN": {"cell_angstrom": [10.5, 10.5, 30.0], "elements": "O Si O Si O O O Si Si Si Si O O O O O O O Si O O O O O O O O Si Si O O O Si Si Si Si O O O O O Si O Si Si O O Si O O O Si Si Si O O Si O O O O O O O O O O Si Si O O Si O O O O Hf O Hf O Hf O O O O O O O Hf O O O O Hf O Hf Hf Hf Hf Hf O O O O O O O O Hf Hf O O O O O O O O Hf Hf O O Hf O Hf O O Hf O Hf O Hf O O Hf O Hf O Hf Hf O Hf O O O O Ga O Ga Ga O Ga Ga O O Ga O O O O O O Ga O O Ga O O O Ga Ga Ga O Ga", "tags": "111000110111011110001100110111010010110011110001111000000001000001000001122112111111121221121221221122221211112111222112122222222112112122121122111111111111111111111111111111", "positions_angstrom": [[9.875, 3.294, 10.873], [3.78, 1.672, 12.29], [7.287, 2.567, 10.345], [8.991, 2.382, 6.59], [5.299, 9.043, 7.489], [9.316, 6.219, 5.504], [2.041, 4.248, 14.551], [8.57, 0.252, 11.763], [4.609, 7.704, 8.072], [4.752, 6.57, 13.141], [8.384, 3.076, 11.469], [1.618, -0.037, 10.427], [9.418, 9.768, 7.852], [9.991, 10.102, 12.132], [6.925, 5.555, 9.804], [5.594, 6.065, 11.842], [4.262, 5.106, 9.865], [3.86, 3.095, 8.378], [1.38, 1.75, 6.949], [6.755, 5.609, 5.497], [5.098, 5.227, 14.129], [4.927, 7.55, 9.668], [10.026, 8.776, 5.503], [5.055, 3.831, 6.238], [9.761, 3.5, 14.801], [8.699, 0.548, 10.152], [8.08, 2.36, 7.944], [5.474, 6.1, 10.242], [0.341, 4.62, 10.612], [1.281, 2.293, 16.488], [10.437, 7.407, 7.702], [7.706, 4.244, 12.307], [5.292, 5.45, 6.17], [2.692, 6.386, 6.521], [2.645, 0.901, 9.644], [8.342, 5.941, 9.13], [5.386, 7.974, 13.56], [9.738, 5.566, 9.831], [0.071, 2.704, 6.863], [8.96, 0.892, 5.886], [1.734, 4.26, 9.794], [0.667, 9.437, 11.222], [3.681, 5.444, 16.775], [7.223, 0.006, 16.058], [9.948, 10.167, 6.354], [8.339, 5.241, 7.689], [8.464, 3.611, 5.671], [7.67, 1.433, 9.227], [7.263, 9.947, 12.165], [1.667, 8.822, 12.339], [4.884, 2.72, 12.714], [4.161, 2.634, 6.856], [5.199, 0.071, 8.004], [8.218, 5.172, 6.07], [0.951, 0.298, 6.351], [2.693, 2.35, 6.184], [10.4, 7.28, 6.071], [2.547, 5.174, 7.614], [3.906, 0.121, 8.983], [10.442, 8.539, 10.081], [8.208, 7.57, 8.971], [5.4, 6.366, 7.537], [3.919, 6.022, 5.487], [6.625, 0.3, 8.712], [1.715, 1.569, 8.513], [3.302, 1.879, 10.767], [4.995, 1.237, 6.878], [9.597, 8.398, 8.702], [3.162, 4.442, 8.942], [3.12, 7.67, 7.415], [1.366, 6.71, 5.67], [0.425, 7.056, 16.045], [1.025, 6.987, 14.569], [1.726, 8.863, 24.318], [1.727, 5.365, 24.322], [10.447, 3.59, 18.573], [3.854, 3.584, 20.127], [1.724, 1.863, 24.318], [6.592, 8.98, 19.084], [7.985, 5.377, 20.342], [3.882, 0.05, 20.156], [2.728, 1.711, 20.104], [5.243, 1.866, 20.639], [5.2, 7.252, 18.672], [2.522, -0.109, 15.119], [4.131, 3.616, 22.308], [5.284, 5.384, 20.552], [9.38, 3.621, 22.307], [2.877, 7.114, 23.893], [5.275, 8.841, 20.667], [2.706, 8.901, 20.431], [9.384, 7.113, 22.309], [2.473, 7.097, 18.706], [2.873, 0.114, 23.89], [6.652, 0.116, 22.505], [1.31, 5.382, 18.969], [0.291, 8.863, 22.788], [5.542, 5.365, 22.792], [3.841, 7.105, 20.224], [9.114, 7.12, 20.239], [9.377, 0.12, 22.306], [1.406, 3.616, 22.504], [9.417, 8.867, 24.256], [9.415, 1.868, 24.258], [0.131, 0.127, 18.728], [9.419, 5.365, 24.264], [7.816, 0.139, 18.721], [10.451, 7.119, 18.782], [1.213, 8.79, 18.986], [9.139, 3.62, 20.147], [6.656, 3.617, 22.502], [0.03, 5.319, 20.618], [0.053, 1.931, 20.568], [8.568, 0.533, 15.328], [4.127, 0.115, 22.308], [6.978, 5.365, 24.321], [4.168, 8.866, 24.266], [5.3, 0.082, 18.764], [6.569, 1.862, 19.021], [8.123, 0.116, 23.89], [0.002, 8.876, 20.66], [4.168, 5.363, 24.261], [8.127, 7.114, 23.892], [1.411, 7.115, 22.502], [2.873, 3.613, 23.892], [6.975, 1.867, 24.319], [6.658, 7.114, 22.504], [5.538, 1.866, 22.792], [6.977, 8.864, 24.319], [9.207, 0.157, 20.199], [2.63, -0.275, 18.164], [5.539, 8.864, 22.793], [7.721, 3.596, 18.591], [8.002, 8.882, 20.506], [0.288, 1.866, 22.789], [7.76, 7.204, 18.621], [8.125, 3.616, 23.892], [1.402, 0.114, 22.501], [1.205, 1.952, 18.76], [0.29, 5.366, 22.792], [3.994, 2.621, 15.491], [6.538, 5.253, 18.896], [4.133, 7.121, 22.311], [4.165, 1.865, 24.26], [8.548, 1.756, 12.533], [5.252, 3.572, 18.669], [4.76, 6.869, 16.878], [4.231, 8.366, 16.074], [6.166, 3.975, 13.201], [5.624, 1.91, 15.403], [6.028, 0.118, 14.819], [8.604, 2.206, 14.581], [1.634, 5.776, 13.414], [3.204, 6.52, 12.896], [2.434, 3.667, 18.641], [2.356, 1.771, 15.125], [1.136, 8.355, 16.792], [4.262, 0.055, 12.571], [7.119, 9.047, 16.734], [8.009, 1.899, 20.469], [0.727, 5.567, 16.793], [2.403, 1.537, 13.219], [0.598, 3.948, 15.899], [6.47, 6.018, 16.743], [6.572, 1.32, 16.86], [3.72, 4.497, 15.315], [0.685, 5.306, 11.991], [6.874, 2.95, 14.596], [2.761, 5.345, 20.465], [5.833, 9.671, 13.224], [2.561, 9.98, 13.346], [7.817, 7.264, 16.751], [9.337, 7.251, 15.898], [2.792, 9.255, 16.588]]}, "run_times": ["melt and quench of 2 cells with the learned potential PET-MAD, 64 runs (174 atoms): 2,351 to 6,699 s each on 4 vCPUs (AMD EPYC, Intel Xeon).", "r²SCAN relaxation, 128 runs (174 atoms): 99 to 1,350 s each on 16 vCPUs (AMD EPYC, Intel Xeon).", "HSE06 single point, 4 runs (174 atoms): 418 to 975 s each on 16 vCPUs (AMD EPYC, Intel Xeon)."]}